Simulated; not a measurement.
{"formula": "Ti6In2N", "space_group": "I4/mmm", "property": "surface energy and work function", "of": {"face": "(0 0 1)", "terminations": ["Ti4N, with Ti at 1.76 Å beneath it as cut", "Ti, with 2 In at 0.18 Å beneath it as cut"]}, "method": {"name": "r²SCAN on a slab", "program": "dft", "known_error": "In our r²SCAN tests on four faces of Fe and Ni, work functions were 0.25 to 1.0 eV too low, and Fe's mean surface energy matched measurement; other magnets' are untested."}, "notes": ["The surface stress is rough: in our test on one face of a metal, it went from 0.8 to 1.9 N/m with the mesh and the thickness.", "The moments are sizes, for each element's outermost atoms, however deep those lie. Each is within a sphere whose radius is about 0.4 of its atom's shortest bond, so a change in that bond at the face changes the value by that alone.", "The slab's two sides differ, so its energy and stress are their means, and any pair of numbers is in the order of the terminations.", "The slab is bare and stoichiometric. A learned potential (PET-OMat) chose its cut and starting positions, from which r²SCAN relaxed it, with its middle held. A reconstruction may have been missed, and no other thickness was tried.", "The remaining notes are on the crystal's structure and ground state.", "r²SCAN can give a metal moments that are too large, or that the real one lacks, and can choose the wrong order."], "caution": "Some of these results are doubtful; see the notes after them.", "structure": {"cell": {"a": 6.122, "c": 7.752}, "sites": [["Ti", "4e", 0, 0, 0.2731], ["Ti", "8h", 0.2452, 0.2452, 0], ["In", "4d", 0, 0.5, 0.25], ["N", "2a", 0, 0, 0]], "relaxed_in": "r²SCAN", "starting_structure": "a calculated one from the Alexandria database", "slab": {"atoms": 36, "thickness_A": 15.5, "surface_cell": {"a": 6.12, "b": 6.12, "gamma": 90.0}}}, "values": {"mean_surface_energy_J_per_m2": 1.82, "work_function_eV": [3.81, 3.8], "mean_tensile_surface_stress_averaged_over_directions_N_per_m": 2.7, "outer_atoms_move_out_from_slab_middle_A": [{"Ti": -0.02, "N": 0.23}, {"Ti": -0.2}], "moment_within_spheres_of_topmost_atoms_μB": [{"Ti": 0.07}, {"Ti": 0.71}], "their_moment_within_spheres_in_the_crystal_μB": [{"Ti": 0.19}, {"Ti": 0.43}]}, "ground_state": {"method": "r²SCAN", "program": "dft", "energy_above_hull_meV_per_atom": 38, "magnetic_order": "ferromagnetic"}, "notes_on_the_results": {"notes": ["Those differ slightly, which adds to the error of any difference between the runs, and can by itself fail a check.", "The slab was started in the crystal's magnetic order, and no other was tried, but the spins of some Ti atoms near a face turned over.", "The cut breaks 21.3 Ti–In (2.91 Å), 21.3 Ti–Ti (2.82 to 3.00 Å) and 2.7 Ti–N (2.12 Å) bonds per nm², for the two new faces together.", "The remaining notes are on the crystal's structure and ground state.", "The crystal's relaxation began in space group Fm-3m with 9 atoms in the primitive cell, and didn't keep that symmetry.", "The crystal lies 38 meV per atom above another structure of this formula, one built by analogy with a form of Ti₆In₂O, in space group P-3m1."]}, "run_times": {"this_property": ["The learned potential PET-OMat, first guess at the structure, which DFT may not use (18 atoms): 10 s on 4 vCPUs (AMD EPYC).", "The learned potential PET-OMat, screening and relaxations of candidate slabs, 4 runs: from 36 s (at most 96 atoms, 1 face) to 1.9 min (at most 96 atoms, 8 faces) on 16 vCPUs, summing to 5.1 min.", "r²SCAN relaxation in a fixed cell, 2 runs (54 atoms, spin-polarised, cell with vacuum, 6 steps): 3.2 min (24 k-points) and 4.4 min (25 k-points) on 16 vCPUs (AMD EPYC).", "r²SCAN single point, 6 runs (spin-polarised): from 22 s (18 atoms, 9×9×9 k-mesh) to 5.8 min (54 atoms, 54 k-points, cell with vacuum) on 16 vCPUs (AMD EPYC), summing to 14 min.", "r²SCAN relaxation in a fixed cell, with its SCF unconverged (36 atoms, 36 k-points, spin-polarised, cell with vacuum, 4 steps): 23 min on 16 vCPUs (AMD EPYC).", "r²SCAN relaxation in a fixed cell (36 atoms, 36 k-points, spin-polarised, cell with vacuum, 7 steps): 99 min on 16 vCPUs (Intel Xeon).", "Together these used 40 vCPU-hours.", "These runs were for 3 cuts of its faces together."]}}